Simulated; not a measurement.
{"formula": "C4H9CuNO3", "space_group": "P2_1/c", "property": "lattice thermal conductivity", "of": {"temperature_K": 600}, "method": {"name": "the phonons' Boltzmann equation with three-phonon, four-phonon and isotope scattering but none by spins, and wave-like tunnelling between branches, on forces from r²SCAN+rVV10", "program": "The DFT code, phono3py 4.13 and FourPhonon 1.3, with our own scripts for the force constants", "known_error": "In our tests near 300 K, some in PBEsol, crystals that were too anharmonic for this method or had imaginary modes came out at 0.3 to 4 times the measured value."}, "notes": ["The forces are those of the antiferromagnetic state that was calculated, at 0 K. Heat that the spins carry is left out, and so is their scattering of phonons. That scattering would lower the lattice's part, above all where the spins are disordered. In our test at 300 K, MnF₂, MnO and MnTe, and NiO and Fe₂O₃ with a U, came out at 0.7 to 1.4 times their measured conductivities, but Cr₂O₃ at 3.4 times.", "An element's sites are numbered in the order in which the structure lists them.", "Wavevectors q are in the reciprocal axes of the conventional cell.", "The remaining notes are on the crystal's structure and ground state.", "r²SCAN binds monovalent Cu in oxides too weakly against divalent Cu and the metal, by about 0.1 eV for each Cu atom in our test against measurement. So it makes Cu₂O unstable against CuO and Cu, though the real one is stable.", "Without a U, the gap in r²SCAN+rVV10 of a compound with moments on an open d shell can be several times too narrow.", "r²SCAN+rVV10 can choose the wrong magnetic order, or give one to a crystal that really has none."], "caution": "Some of these results are doubtful; see the notes after them.", "values": {"conductivity_W_per_m_K": null}, "structure": {"cell": {"a": 8.288, "b": 8.62, "c": 8.318, "beta": 99.54}, "sites": [["N", "4e", 0.1843, 0.1136, 0.3506], ["H", "4e", 0.1589, 0.2288, 0.3616], ["H", "4e", 0.1648, 0.0644, 0.4581], ["H", "4e", 0.26, 0.6954, 0.0579], ["H", "4e", 0.3411, 0.2291, 0.6495], ["H", "4e", 0.3445, 0.5696, 0.5468], ["H", "4e", 0.3507, 0.0872, 0.9114], ["H", "4e", 0.3812, 0.5333, 0.8386], ["H", "4e", 0.438, 0.149, 0.4283], ["H", "4e", 0.4818, 0.6543, 0.3339], ["Cu", "4e", 0.0151, 0.027, 0.1787], ["C", "4e", 0.1877, 0.6714, 0.1558], ["C", "4e", 0.3061, 0.0518, 0.0233], ["C", "4e", 0.3557, 0.0911, 0.3297], ["C", "4e", 0.3861, 0.1513, 0.1659], ["O", "4e", 0.1348, 0.0651, -0.001], ["O", "4e", 0.1427, 0.5302, 0.1651], ["O", "4e", 0.1551, 0.722, 0.745]], "relaxed_in": "r²SCAN+rVV10", "starting_structure": "a measured one from the Crystallography Open Database"}, "ground_state": {"method": "r²SCAN+rVV10", "program": "dft", "energy_above_hull_meV_per_atom": 170, "magnetic_order": "antiferromagnetic"}, "notes_on_the_results": {"notes": ["The conductivity isn't settled, since the calculation gives its phonons a mean width of 31.6% of their frequencies, counting none as over 100%, which is too wide for the method, whose limit is 8%. That width may be the method's error, since the crystal has stiff bonds, with phonons up to 3411 cm⁻¹, and where such bonds swing, as in a molecular ion, this method can overstate four-phonon scattering. Without four-phonon scattering, whose calculated rates are unsure once they are so high, the mean width would be 4.6%. The fitted force constants give no imaginary phonon.", "Much of the heat would pass by tunnelling between modes, which this method overestimates in a crystal of weakly bound layers, chains or molecules. The solution itself came to 2.14 W/(m K), as a mean over directions. That and the figures below may be far off, and count as no values. In our tests, crystals that were too anharmonic mostly came out at 0.4 to 0.9 times their measured conductivities, but CuI at 4 times. The force constants were fitted to the forces in 70 randomly displaced supercells, with Born charges found by perturbation theory with PBEsol+U, on the crystal as relaxed in that, with a U of 7 eV on Cu.", "By direction, the solution came to 1.69 W/(m K) along a, 2.72 along b and 2.16 along c, and its principal values are 1.38, 2.34 and 2.72. The lowest lies 25° from the normal to b and c. The lowest isn't settled, since much of it is tunnelling between modes, which this method overestimates across weakly bound layers or chains.", "The heat capacity is 3.08 MJ/(m³ K). In displacements as large as classical thermal motion's, the cubic forces are 19% of the harmonic ones. The strongest bonds set that figure, which says little of a loosely held atom. Over all the modes, most of which carry little heat, the phonons' widths are on average 31.6% of their frequencies, and would be 4.6% without four-phonon scattering. Four-phonon collisions make 40% of the scattering of those that carry the heat.", "Half of the heat is carried by phonons below 33 cm⁻¹, and nine tenths below 62, in a spectrum that reaches 3411 and whose widest gap runs from 1656 to 2927. Half is carried by free paths of over 4.1 nm, in modes that hold 0.35% of the heat capacity. Half is carried by phonons that are faster than 2.0 km/s, and half by those that live longer than 2.0 ps. These medians follow whichever modes still carry the heat, so more scattering can raise them.", "By frequency, in steps of 20 cm⁻¹ from zero, the shares of the heat are 23, 44, 21, 4, 1 and 1%, with 5% above 120. By branch, counted from the lowest at each wavevector, the first 6 carry 32, 32, 18, 2, 8 and 1%, and the other 210 together 8%.", "These are the 8 modes with the largest shares of the heat on this mesh of 75 wavevectors, each with its number of equivalent wavevectors, its frequency, speed and lifetime, and their joint share: branch 2 at q = (1/5, 0, 0), ×2, 18 cm⁻¹, 2.1 km/s, 11 ps, 8.3%; branch 2 at q = (0, 0, 1/5), ×2, 19 cm⁻¹, 2.4 km/s, 8.4 ps, 7.3%; branch 3 at q = (1/5, 0, 0), ×2, 29 cm⁻¹, 3.2 km/s, 3.2 ps, 5.3%; branch 3 at q = (0, 0, 1/5), ×2, 39 cm⁻¹, 4.4 km/s, 1.6 ps, 4.7%; branch 1 at q = (1/5, 1/3, 0), ×4, 31 cm⁻¹, 2.1 km/s, 2.2 ps, 4.3%; branch 1 at q = (0, 1/3, 1/5), ×4, 26 cm⁻¹, 2.0 km/s, 2.3 ps, 3.8%; branch 2 at q = (1/5, 1/3, 0), ×4, 33 cm⁻¹, 2.0 km/s, 2.2 ps, 3.6%; branch 3 at q = (1/5, 0, −1/5), ×2, 43 cm⁻¹, 4.0 km/s, 1.0 ps, 2.7%. The modes nearest Γ also stand for the longer waves that the mesh misses, so their shares, and those of the lowest frequencies, depend on the mesh. The four-phonon rates are sampled at random, so the lifetime and share of a mode that is scattered mostly that way can be far off.", "It would be 10% higher without four-phonon scattering, the same with one isotope of each element, and the same by relaxation times. Tunnelling between modes gives 92% of it, or 2.0 W/(m K), which is left out of the shares of the heat above. In grains of 100 nm, whose walls scatter every phonon, it is 2.13 W/(m K), or 100% as much. That includes 2.0 W/(m K) of tunnelling, which was calculated again with the walls' scattering added to the modes' widths. Of the heat in those grains, tunnelling aside, half is carried below 34 cm⁻¹ and nine tenths below 67, and the lowest three branches carry 80%. Tunnelling isn't calculated again for the mean values without four-phonon scattering and with one isotope of each element, but is held at 2.0 W/(m K).", "By the fitted force constants, the lowest optical mode at Γ is 49 cm⁻¹, with 37% of its kinetic energy on Cu, 28% on O (11% on O1) and 24% on C; and the lowest mode of the waves that double the cell, at q = (1/2, 0, 0), is 21 cm⁻¹, moving the atoms mostly along b, with 38% of its kinetic energy on Cu, 28% on O and 21% on C. Under 40 cm⁻¹ the fit can be off by tens of cm⁻¹, and can hide a weak instability. A mode can be low because its atoms are heavy, so these shares needn't show which atom is held most loosely.", "At 600 K its phonons are strongly damped. Heat then also shifts their frequencies, which is left out, and can change the value by a third or more. The widths and the four-phonon share may be too high, and the conductivity too low, since the crystal has stiff bonds, with phonons up to 3411 cm⁻¹, and where such bonds swing, as in a molecular ion, this method can overstate four-phonon scattering. Hydrogen's zero-point motion is large, and its effect on the force constants is left out. In our test, r²SCAN gave LiH 1.5 times its measured conductivity, and NaH 3 times a pressed pellet's.", "In its harmonic spectrum, by frozen waves, a mode at Γ or on the zone's boundary is too soft, beside the calculation's noise, to be sure of its frequency or that it's real."]}, "run_times": {"this_property": ["Drawing of randomly displaced supercells: 18 s on 4 vCPUs (AMD EPYC).", "r²SCAN+rVV10 single point, 74 runs (spin-polarised): from 22 s (288 atoms, 2 k-points) to 7.7 min (360 atoms, 2×2×2 k-mesh) on 16 vCPUs, summing to 2.0 h.", "PBEsol+U single point, 2 runs (72 atoms, 3×3×3 k-mesh, spin-polarised): 17 to 31 s each on 16 vCPUs.", "PBEsol+U search for the lowest filling of the orbitals (72 atoms, 6 k-points, spin-polarised, light settings): 1.7 min on 4 vCPUs (Intel Xeon).", "PBEsol+U relaxation, 2 runs (72 atoms, spin-polarised): 90 s (3×3×3 k-mesh, 15 steps) and 2.2 min (72 k-points, 2 steps) on 16 vCPUs.", "PBEsol+U single point with band energies, 2 runs (72 atoms, 72 k-points, spin-polarised): 3.0 min (bands at 69 k-points) and 4.1 min (bands at 39 k-points) on 16 vCPUs (Intel Xeon).", "PBEsol+U DFPT permittivity and Born charges with their ground state (72 atoms, 24 k-points, further k-points of its own for the field's response, spin-polarised): 4.2 min on 16 vCPUs (Intel Xeon).", "phono3py and FourPhonon, phonon Boltzmann transport with three-phonon scattering and randomly sampled four-phonon processes, after a fit of force constants to given forces (72 atoms, 75 three-phonon q-points): 43 min on 32 vCPUs (AMD EPYC).", "Together these used 59 vCPU-hours."]}}